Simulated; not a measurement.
{"fragment": "Co(acac)3", "formula": "CoC15H21O6", "covered_by": "CH3*, 6 in the cell, or 4.0 a nm²", "abbreviations": {"acac": "acetylacetonate, C5H7O2"}, "face": "CoSi₂(111)", "about": "Part of a network of reactions for the thermal atomic layer deposition of CoSi2 on itself. The slab was cut from the crystal at rev-vdW-DF2's lattice (a = 5.349 Å), and is 10.7 Å thick, with its lowest 50% of atoms held and Si outermost. In rev-vdW-DF2 it had the lowest surface energy of 18 endings of 9 low-index faces that aren't polar, each in its smallest cell, at chemical potentials midway between those of the film's equilibria with its two neighbouring solids. In rev-vdW-DF2's tests of this slab with Cl, CO and an adatom, a finer k-mesh than the energies' moved an energy of adsorption by up to 0.02 eV (1.6%), a wider cell (where the site was the same) by 0.01 eV (1.2%), and more held layers by 0.09 eV (7.5%), where the percentages are of those energies' mean size.", "method": "Plane-wave PAW DFT in our DFT code. rev-vdW-DF2 made the structures and vibrations, from starts that learned potentials proposed, and r²SCAN+rVV10, optB88-vdW and RPBE are single points on those structures. optB88-vdW is close kin to rev-vdW-DF2, so their agreement shows little. RPBE has no dispersion, so it binds large fragments too weakly, to the slab and to each other. A star marks what is adsorbed. Energies are electronic, with no zero-point energy unless they say so. PET-MAD ran with D3 dispersion. The slab is Co48Si96, with its lowest 72 atoms held, in a cell of 1.49 nm² by 32.5 Å, with a dipole correction. Its k-mesh is 2×2 shifted for structures and 3×3 shifted for energies, which are extrapolated from a Gaussian smearing of 0.2 eV. Each energy had a search for lower electronic states. rev-vdW-DF2's also tested for a magnet, and the other methods have spin only where it found one. In a bond or a structure the slab's atoms are marked (s) and the layer's (l), and z is from the slab's highest atom under the layer alone. Atoms count as bonded within 1.22 times the sum of their covalent radii plus 0.1 Å, and hollows of different stacking aren't told apart. Wavenumbers are with the slab held still, so by the reduced mass the stretch of a bond to one of its atoms is too low, by up to about half where that atom is much the lighter. The layer is held still too, so the stretch of a heavy atom's bond to one of its light atoms can be several times too low. The layer's copies are spectators, and whatever the equation names is added to them. Every structure has that same count, which stay whole on the slab but are arranged anew, and its energy is taken against the layer alone, as its own search arranged it, which needn't be the lowest way. What is added can squeeze the spectators into the rest of a small cell, which can cost more than on a wide face at this coverage. Only a metal atom that is added, bare or in a complex, may bond to spectators, and not if one of its ligands is their like. Any other bond to one counts as another species, and so as another step. Whether such a layer would form, or last at a process's temperature, isn't tested here.", "the_layer_alone_in_rev-vdW-DF2": {"copies_by_their_bonds": {"C to 1 Si": 6}}, "known_errors": ["Against 9 binding energies of H, O and small molecules on Ru, Rh and Ir, derived from measurements, the mean absolute error was 0.33 eV (29% of the mean size) in rev-vdW-DF2, 0.49 (43%) in r²SCAN+rVV10, 0.33 (29%) in optB88-vdW and 0.29 (25%) in RPBE. In rev-vdW-DF2, all of them were too strong. RPBE's error is mostly that of NH₃ and two alkanes, which it binds too weakly or not at all. In rev-vdW-DF2, 7 differences between them of over 0.2 eV (0.61 on average) were 25% off, and 100% had the right sign. So rev-vdW-DF2 missed our pass mark (0.2 eV and 25%, with differences under 50% off and 85% right in sign). Trends between faces are barely tested. No measured case had a halogen, a precursor or a large ligand, or was on Mo or a compound.", "In all 26 whole reactions that were checked against tabulated enthalpies (of metal halides, carbonyls and RuO₄), all four methods put the way from the gaseous precursor to the film too far uphill, by a mean 1.6 to 1.9 eV a molecule (47% to 57% of the mean size). Their spread doesn't show this error, and how it's shared among the steps is unknown.", "That check is of clean faces. Among spectators only two values were checked, water's binding among O on Ru and CO's barrier to burning among O on Rh (with 0.44 of a layer, against the measured 0.5), and the mean absolute error was 0.18 eV (20% of the mean size) in rev-vdW-DF2, 0.33 (37%) in r²SCAN+rVV10, 0.18 (21%) in optB88-vdW and 0.27 (30%) in RPBE. These are too few for a pass.", "A lower arrangement may exist. A fragment that is no step's reactant has seldom had such a start.", "Of 161 random states and tops on covered faces, a search twice as long from another seed found one lower by over 0.1 eV for 29 (18%), by 1.12 eV at most, and only a higher one for 25. It found one for 1 of the 2 that had none.", "In 14 random cases with no spin in the narrower cells, VASP's r²SCAN+rVV10 gave the saddles' heights over their two ends within 0.008 eV of this program's on average (1.0% of their mean size), and 0.04 eV at worst."], "search": "The learned potential PET-MAD relaxed 56 starts, and then 32 changes to the lowest. The starts brought the free molecule down onto the layer or into a hole in it, or took its poses from the clean face, so a lower form may lie behind a barrier. One more had DFT's state on the clean face, held while the spectators settled. Another learned potential relaxed the lowest again. DFT relaxed 5 of the proposed structures.", "reaction": "Co(acac)3(g) → Co(acac)3*", "its_energy_eV": {"covered": {"rev-vdW-DF2": -0.75, "r²SCAN+rVV10": -0.83, "optB88-vdW": -1.07, "RPBE": 0.42, "range": "1.49 eV, 194% of their mean size (0.32 eV without RPBE)", "signs": "differ, but only by RPBE's"}, "clean": {"rev-vdW-DF2": -0.93, "r²SCAN+rVV10": -1.28, "optB88-vdW": -1.08, "RPBE": 1.53}}, "rise_from_the_clean_face_eV": {"rev-vdW-DF2": 0.18, "r²SCAN+rVV10": 0.44, "optB88-vdW": 0.01, "RPBE": -1.11, "range": "1.55 eV, 356% of their mean size (0.43 eV without RPBE)", "signs": "differ, but only by RPBE's"}, "in_rev-vdW-DF2": {"bonded": "it lies clear of the slab", "bonded_on_the_clean_face": "C to 1 Si; C to 1 Co; O to 1 Si", "bonds_to_the_slab_Å": "none, and the nearest contact is 2.88 Å", "own_bonds_Å": {"C2–C6": 1.51, "Co1–O7": 1.89, "C6–O7": 1.28, "C6–C8": 1.4, "C8–C10": 1.4, "C10–C11": 1.51, "Co1–O15": 1.89, "C10–O15": 1.28, "C16–C20": 1.51, "Co1–O21": 1.89, "C20–O21": 1.28, "C20–C22": 1.4, "C22–C24": 1.4, "C24–C25": 1.51, "Co1–O29": 1.89, "C24–O29": 1.28, "C30–C34": 1.51, "Co1–O35": 1.89, "C34–O35": 1.28, "C34–C36": 1.4, "C36–C38": 1.4, "C38–C39": 1.51, "Co1–O43": 1.89, "C38–O43": 1.28}, "bader_charge_e": -0.05, "bader_charges_e": {"Co1": 1.44, "C2": 0.01, "C6": 0.75, "O7": -1.06, "C8": -0.05, "C10": 0.76, "C11": 0.02, "O15": -1.05, "C16": 0.02, "C20": 0.76, "O21": -1.05, "C22": -0.06, "C24": 0.75, "C25": 0.01, "O29": -1.06, "C30": 0.01, "C34": 0.75, "O35": -1.06, "C36": -0.06, "C38": 0.76, "C39": 0.02, "O43": -1.05}, "work_function_eV": {"the_layer_alone": 4.39, "with_it": 4.24}, "wavenumbers_cm-1": "19 24 36 37 39 45 51 54 62 66 73 76 84 86 90 130 136 141 167 170 173 193 201 203 222 240 241 258 262 264 280 285 289 378 382 383 431 431 434 455 456 458 542 543 545 626 628 646 655 656 670 676 679 688 755 757 758 932 934 935 936 937 937 1001 1001 1002 1006 1007 1008 1015 1015 1015 1016 1016 1018 1181 1183 1185 1260 1262 1266 1335 1339 1340 1345 1345 1346 1402 1404 1406 1413 1414 1415 1420 1420 1420 1425 1426 1427 1451 1460 1460 1509 1509 1511 1543 1544 1559 2927 2934 2944 2957 2957 2957 2988 2992 2998 3014 3014 3014 3030 3037 3039 3050 3051 3051 3110 3112 3114", "to_the_nearest_spectators_Å": ["H26–H(l) 2.32", "H32–H(l) 2.55", "H31–H(l) 2.67"], "structure_Å": "Co1 0.00 0.00 5.73; C2 -3.60 -0.06 3.64; H3 -3.89 0.99 3.80; H4 -3.19 -0.12 2.61; H5 -4.49 -0.70 3.71; C6 -2.53 -0.46 4.62; O7 -1.48 0.26 4.58; C8 -2.75 -1.55 5.48; H9 -3.69 -2.09 5.38; C10 -1.85 -1.96 6.47; C11 -2.19 -3.14 7.35; H12 -3.19 -3.53 7.14; H13 -2.11 -2.85 8.41; H14 -1.45 -3.94 7.18; O15 -0.72 -1.42 6.73; C16 -1.47 3.21 7.93; H17 -2.54 3.08 7.71; H18 -1.23 4.28 7.93; H19 -1.28 2.78 8.92; C20 -0.67 2.45 6.90; O21 -0.83 1.18 6.94; C22 0.16 3.15 6.00; H23 0.22 4.23 6.11; C24 0.93 2.55 5.00; C25 1.85 3.39 4.15; H26 1.66 3.20 3.08; H27 1.73 4.46 4.35; H28 2.89 3.10 4.35; O29 0.94 1.30 4.72; C30 1.96 -3.00 3.61; H31 3.02 -3.30 3.57; H32 1.35 -3.88 3.87; H33 1.63 -2.66 2.62; C34 1.72 -1.92 4.64; O35 0.61 -1.30 4.50; C36 2.67 -1.69 5.64; H37 3.58 -2.27 5.62; C38 2.50 -0.77 6.70; C39 3.60 -0.61 7.72; H40 3.19 -0.82 8.72; H41 3.94 0.44 7.73; H42 4.45 -1.27 7.53; O43 1.48 -0.04 6.89; H(l) -0.46 3.11 2.14; H(l) -0.46 -4.47 2.18; H(l) 4.78 -1.73 2.33"}, "notes": ["Co(acac)3* is bound differently on the clean face (C to 1 Si; C to 1 Co; O to 1 Si), so the two faces' values are of unlike states."], "run_times": ["a search for a fragment's layers with the learned potential PET-MAD (224 atoms): 6,232 s on 16 vCPUs (AMD EPYC).", "anneals by molecular dynamics, and relaxations with a learned potential, and not DFT (168 atoms): 100 s on one shared H100.", "relaxations with a learned potential, and not DFT, 2 runs (168 to 211 atoms): 1 to 2 s each on one shared H100.", "rev-vdW-DF2 relaxation of a slab in our DFT code, 9 runs (168 to 211 atoms): 196 to 982 s each on 16 vCPUs (AMD EPYC, Intel Xeon).", "rev-vdW-DF2 single point on a slab in our DFT code, with a search for lower electronic states, 3 runs (168 atoms): 81 to 915 s each on 16 vCPUs (AMD EPYC, Intel Xeon).", "a search for a fragment's poses with the learned potential PET-MAD (187 atoms): 3,023 s on 16 vCPUs (AMD EPYC).", "a search for a fragment's poses among spectators with the learned potential PET-MAD (211 atoms): 1,624 s on 16 vCPUs (AMD EPYC).", "a search for spectators' places around a held fragment with the learned potential PET-MAD (211 atoms): 419 s on 16 vCPUs (Intel Xeon).", "r²SCAN+rVV10 single point on a slab in our DFT code, with a search for lower electronic states (168 atoms): 334 s on 16 vCPUs (AMD EPYC).", "optB88-vdW single point on a slab in our DFT code, with a search for lower electronic states (168 atoms): 110 s on 16 vCPUs (AMD EPYC).", "RPBE single point on a slab in our DFT code, with a search for lower electronic states (168 atoms): 176 s on 16 vCPUs (Intel Xeon).", "rev-vdW-DF2 single point on a slab in our DFT code, with a search for lower electronic states (211 atoms): 419 s on 32 vCPUs (AMD EPYC).", "rev-vdW-DF2 force constants of an adsorbate by finite differences in our DFT code, 8 runs (211 atoms): 1,011 to 3,435 s each on 16 vCPUs (AMD EPYC, Intel Xeon).", "r²SCAN+rVV10 single point on a slab in our DFT code, with a search for lower electronic states (211 atoms): 232 s on 32 vCPUs (AMD EPYC).", "optB88-vdW single point on a slab in our DFT code, with a search for lower electronic states (211 atoms): 67 s on 32 vCPUs (AMD EPYC).", "RPBE single point on a slab in our DFT code, with a search for lower electronic states (211 atoms): 50 s on 32 vCPUs (AMD EPYC)."]}